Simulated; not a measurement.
{"formula": "Rb2Ag2PaTe4", "space_group": "C2/m", "property": "electric field gradients and quadrupole couplings", "method": {"name": "r²SCAN+rVV10", "program": "dft", "known_error": "In our tests on 74 crystals, none a known magnet or with a U, 83 quadrupole couplings lay typically 10% from the measured ones, but small ones can be far off, and in four salts with nearly degenerate d orbitals Fe's Mössbauer splittings were mostly 1.6 to 3 times too large."}, "notes": ["The gradients are for atoms at rest. Vzz is the tensor's principal value of largest size. A coupling is the size of eQVzz/h, for the isotope's tabulated quadrupole moment Q (Stone, IAEA, INDC(NDS)-0833, 2021). A site's number counts its element's sites in the structure's order.", "Spin–orbit coupling is left out, which can move the gradients at and beside Pa and Te. In our tests it moved some heavy elements' by next to nothing, and Bi's in Bi₂Se₃ by over half.", "The gradients are those of the magnetic state, whose order, uneven filling of the orbitals or slight distortion can give a site a gradient or an asymmetry that the structure's symmetry forbids. Where it makes a site's atoms differ, the largest is given. An NQR line leaves out the hyperfine field of that order, which would split it.", "The remaining notes are on the crystal's structure and ground state.", "Few compounds of Pa have been made, so a missing competing phase is likelier than usual.", "A partly filled 5f shell has several states in r²SCAN, and a calculation can end in one that is up to 0.1 eV per atom above the lowest, with another gap and another ranking of the magnetic orders.", "With moments on an open 5f shell, the gap in r²SCAN+rVV10 was typically one to two thirds of HSE06's in our tests, both without spin–orbit coupling, which may narrow them.", "With spin–orbit coupling a gap in r²SCAN+rVV10 is usually too narrow, so it needn't be nearer the real one than the gap without.", "r²SCAN+rVV10 can choose the wrong magnetic order, or give one to a crystal that really has none."], "caution": "Some of these results are doubtful; see the notes after them.", "values": {"sites": {"Rb": {"Vzz_1e21_V_per_m2": -1.39, "asymmetry": 0.02, "Vzz_axis": "at 56° to its shortest bond (to Te)", "isotope": "87Rb", "quadrupole_coupling_size_MHz": 4.49, "highest_NQR_line_MHz": 2.24}, "Ag": {"Vzz_1e21_V_per_m2": 1.49, "asymmetry": 0.77}, "Pa": {"Vzz_1e21_V_per_m2": null}, "Te1": {"Vzz_1e21_V_per_m2": -15.3, "asymmetry": 0.91}, "Te2": {"Vzz_1e21_V_per_m2": 10.6, "asymmetry": 0.37}}}, "structure": {"cell": {"a": 16.398, "b": 4.522, "c": 8.607, "beta": 109.73}, "sites": [["Rb", "4i", 0.1347, 0, 0.5721], ["Ag", "4i", 0.3152, 0, 0.0116], ["Pa", "2a", 0, 0, 0], ["Te", "4i", 0.1964, 0, 0.196], ["Te", "4i", 0.4861, 0, 0.24]], "relaxed_in": "r²SCAN+rVV10", "starting_structure": "a calculated one from the Alexandria database"}, "ground_state": {"method": "r²SCAN+rVV10", "program": "dft", "energy_above_hull_meV_per_atom": 0, "magnetic_order": "antiferromagnetic"}, "notes_on_the_results": {"notes": ["In 10²¹ V/m², Vzz comes out as −11.4 (asymmetry 0.76) at Pa. That isn't given as a value, since the f shell may be partly filled, and this calculation can't be relied on for which of its orbitals are filled.", "Where the asymmetry is near 1, Vzz's sign and axis say little.", "The remaining notes are on the crystal's structure and ground state.", "The ground state's moments on protactinium are the spins alone, without the orbital moments that spin–orbit coupling brings. The real moments on protactinium, and their order, may be quite different, or they may vanish.", "The ground state's band edges weren't searched for again with spin–orbit coupling, so its gap with that may be too wide."]}, "run_times": {"this_property": ["r²SCAN+rVV10 single point with electric field gradients (18 atoms, 64 k-points, spin-polarised): 13 min on 32 vCPUs (Intel Xeon)."]}}